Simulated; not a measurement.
{"film": "amorphous In–Ga–Zn oxide (In:Ga:Zn = 1:2:1)", "defect": "one added H", "method": "Plane-wave PAW DFT in VASP 6.6.1, with the potentials In_d, Ga_d_GW, Zn, O and H, at 450 eV, in a periodic amorphous cell of about 72 metal atoms, made self-consistent at the one k-point (¼, ¼, ¼). Each run begins with a rough one in PBEsol, which in a charged cell gives a BRMIX warning, as it starts from neutral atoms. Every run is a single point at a structure that r²SCAN relaxed in our DFT code, in a cell that a learned potential had quenched. A defect's structure is a minimum from a search about one site. It needn't be the lowest there, nor its charge the stable one. The cell has one defect for about 100 O, and a uniform background cancels any charge. Its O are matched to the perfect film's by the least movement, which also names any vacant site, and a distance from the defect is from the nearest of that site and its H. r²SCAN and LAK are meta-GGAs, and HSE06 is a screened hybrid. A shift is a core electron's binding energy, as XPS sees it, less its element's mean in the perfect cell. An initial-state shift has no hole, and is that of the depth of r²SCAN's 1s level, for the metals too. A shift with the hole comes from the cost in total energy of taking an electron from one atom's O 1s, In 3d, Ga 2p or Zn 2p shell and out of the cell, while the valence electrons relax, without spin, and the atoms and the other core electrons are held. That cost less the 1s level's depth is set against its mean over eight O, or two atoms of that metal, drawn at random from the perfect cell, and the difference is added to the initial-state shift. A defect's cell is aligned with the perfect one on the levels of the half of the atoms that lie furthest from the defect. The atoms described are any hydroxyl's O, the nearest metal to any H on metal and, where electrons are trapped, the nearby metal or pair of metals whose spheres gain most s electrons in r²SCAN. Beside an H, those must also match the metals that hold the electrons in our DFT code. If that leaves no O or no metal, the most changed one is added, which is that within 4 Å whose 1s level the defect moves most, up or down. In, Ga and Zn count as bonded to O within 2.65, 2.35 and 2.5 Å, and to H within 2.45, 2.2 and 2.25, and H to O within 1.3.", "film's_making": "The film is modelled by 8 cubic, periodic and stoichiometric cells of 171 atoms, with no surface and no hydrogen of their own. A learned potential cooled each from a melt, at 10 K/ps from 1,900 to 700 K, at no pressure. r²SCAN relaxed the cells to zero pressure, though a cube keeps a shear stress of about 1 GPa, and aged them: it put a vacancy (neutral, and +2) or a proton at each O, or a hydride beside each metal atom, relaxed, undid that and relaxed again, and kept any form that was over 0.04 eV lower with no O–O or metal–metal bond. A wider search can still find lower ones. A sputtered or ALD film isn't made so, and its structure may differ.", "known_errors": "An initial-state shift can have the wrong sign beside a defect: in our first 450 or so defects, r²SCAN's hole added 0.4 to 1.0 eV at a hydroxyl, and took 0.3 to 1.0 eV from a metal with trapped electrons, 0.2 ± 0.1 from a hydride's metal and 0.1 ± 0.2 from an O beside a vacancy. Beside a charged defect that was alone, with no free carriers, the shifts would be roughly 0.2 eV higher for each positive charge and lower for each negative one, which can be 100% of them, and that isn't added. The few drawn atoms leave the zero of the shifts with a hole unsure by about 0.04 eV, or 8% of a shift of 0.5 eV. In five defects' cells, a cutoff of 600 eV or four k-points moved r²SCAN's shifts by at most 0.01 eV, or 2% of their mean size. Between gases, such shifts were within about 5% of those of PySCF with all electrons, though each metal had only two or three gases. No larger cell was tried, and no second code has repeated a film.", "lab_check": "Against hydroxyls' measured O 1s shifts in eight crystalline hydroxides and oxyhydroxides, r²SCAN's were 14% (0.16 eV) off on average, mostly too small, which passes our bar of 25%. LAK's and HSE06's were 12% off. In amorphous InGaZnO₄, ZnGa₂O₄ and ZnAl₂O₄, seven separations of O 1s from a metal's line, less the same in that metal's own oxide, were 92% (0.23 eV) off in r²SCAN, which misses that bar, though the sources themselves scatter by 0.1 to 0.3 eV. The shifts of metal–metal bonds in GaSe and InSe had the right sign and were 33% too small, but are too few for a test. No shift at a vacancy or a hydride was checked.", "series": "XPS shifts: added H atoms in amorphous In–Ga–Zn oxide (In:Ga:Zn = 1:2:1)", "cell": {"name": "cell 8, site 122", "atoms_with_no_defect": "In18 Ga36 Zn18 O99", "side_Å": 12.93, "film's_density_g/cm³": 5.66}, "charge": "+1", "hydrogen_is": "a hydroxyl", "atoms_within_4_Å_of_the_defect_or_described_below,_by_their_numbers_in_this_cell,_xyz_in_Å": "H 171: 0.00 0.00 0.00; O 122: 0.61 -0.32 -0.70; O 150: -1.69 0.29 0.69; Ga 34: -0.27 -2.02 -1.16; Ga 29: 1.93 1.01 -0.96; O 156: 0.32 0.84 2.41; In 16: -1.08 2.10 1.53; O 111: -0.86 -2.62 0.71; O 95: 1.84 2.11 0.54; Ga 32: -2.02 -1.39 1.46; O 151: -2.10 -1.48 -1.36; In 12: -2.70 0.51 -1.08; O 161: -1.50 2.12 -1.90; Ga 26: 2.07 1.29 2.19; O 118: 1.54 2.22 -2.27; O 106: 1.05 -3.28 -0.79; O 102: -0.45 -2.23 -3.03; O 169: -0.62 3.76 0.39; Ga 22: -0.06 2.34 -3.15", "about_this_form": ["The film doesn't go back once this defect is undone, so its changes include a lasting rearrangement."], "atoms": [{"line": "O 1s of atom 122", "is": "a hydroxyl's O", "neighbours_(and_how_many_O_each_metal_has)": "Ga at 1.89 Å (4 O), Ga at 1.97 Å (5 O); H at 0.984 Å", "from_the_defect_Å": 0.98, "in_the_perfect_film": "Ga at 1.83 Å (5 O), Ga at 1.89 Å (5 O), In at 2.24 Å (6 O)", "moved_from_there_Å": 0.22, "initial-state_shift_in_r²SCAN_eV": 1.22, "of_which_the_change_from_the_perfect_film_eV": 1.29, "shift_with_the_hole_eV": {"r²SCAN": 2.03, "LAK": 2.18, "HSE06": 2.08}}, {"line": "In 3d of atom 16", "is": "the most changed metal within 4 Å", "neighbours": "O at 2.07, 2.08, 2.08, 2.10 and 2.63 Å; nearest metal Ga at 2.97 Å", "from_the_defect_Å": 2.81, "in_the_perfect_film": "O at 2.09, 2.10, 2.14, 2.17, 2.24 and 2.52 Å; nearest metal Ga at 2.91 Å", "moved_from_there_Å": 1.43, "initial-state_shift_in_r²SCAN_eV": 0.56, "of_which_the_change_from_the_perfect_film_eV": 0.54, "shift_with_the_hole_eV": {"r²SCAN": 0.52, "LAK": 0.52, "HSE06": 0.53}}], "other_atoms_within_4_Å": {"columns": "the atom (and its neighbours), its distance from the defect in Å, its initial-state shift in r²SCAN, and the change in that from the perfect film, in eV", "rows": ["O 150 (In2Ga) 1.85 0.25 0.48", "Ga 34 (5 O) 2.35 0.15 0.22", "Ga 29 (4 O, was 5 O) 2.38 0.26 0.31", "O 156 (InGaZn) 2.57 -0.22 0.31", "O 111 (Ga3) 2.85 0.14 0.19", "O 95 (Ga2Zn, was InGa2Zn) 2.85 0.11 -0.03", "Ga 32 (4 O) 2.86 0.45 0.23", "O 151 (InGa2Zn) 2.91 -0.28 -0.01", "In 12 (5 O) 2.95 -0.09 0.11", "O 161 (InGa2, was In2Ga2) 3.22 0.54 -0.13", "Ga 26 (4 O) 3.28 -0.18 0.05", "O 118 (Ga2Zn) 3.52 -0.15 0.19", "O 106 (Ga3) 3.53 0.03 0.08", "O 102 (InGa2) 3.79 -0.27 0.03", "O 169 (In2Ga) 3.83 0.28 0.45", "Ga 22 (4 O) 3.92 0.11 -0.13"]}, "initial-state_shifts_in_r²SCAN_of_the_cell's_98_O_other_than_a_hydroxyl's": {"mean_change_from_the_perfect_film_of_the_10_within_4_Å_eV": 0.16, "greatest_eV": {"here": 0.74, "at_the_same_sites_in_the_perfect_film": 0.93}, "number_over_+0.8_eV": {"here": 0, "at_the_same_sites_in_the_perfect_film": 1}}, "rough_addition_to_the_shifts_beside_the_defect_if_it_were_alone,_with_no_background_or_free_carriers,_as_a_point_charge_in_the_film's_calculated_static_permittivity_eV": 0.21, "mean_seconds_for_one_hole_on_16_vCPUs,_with_the_last_two_starting_from_r²SCAN's_orbitals": {"the start in PBEsol": 278, "r²SCAN": 480, "LAK": 512, "HSE06": 2773}, "run_times": ["r²SCAN ground state, with core levels and field gradients, in VASP, 2 runs (171 to 172 atoms): 720 to 754 s each on 16 vCPUs (AMD EPYC, Intel Xeon).", "single points with a core hole in r²SCAN, then LAK, then HSE06, in VASP, 2 runs (172 atoms): 3,775 to 4,313 s each on 16 vCPUs (Intel Xeon).", "LAK ground state, with core levels and field gradients, in VASP (172 atoms): 1,103 s on 16 vCPUs (Intel Xeon).", "HSE06 ground state, with core levels and field gradients, in VASP (172 atoms): 4,037 s on 16 vCPUs (AMD EPYC)."]}